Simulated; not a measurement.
{"formula": "Fr2Cd2O3", "space_group": "C2/m", "property": "spin–orbit splittings at the band edges", "method": {"name": "r²SCAN with spin–orbit coupling", "program": "dft", "known_error": "In our tests on 11 semiconductors with no atom heavier than tellurium, r²SCAN's split-off energies were typically 5% under the measured ones (in Carrier and Wei, arXiv:cond-mat/0403409), while its gaps are usually too narrow, and its spin splittings have had only one test against measurement (Sakano et al., arXiv:1205.3005)."}, "notes": ["The bands, and so the gap, were made self-consistent with spin–orbit coupling, with no atom moved.", "The crystal has an inversion, which with time reversal keeps every level twofold, so no band's spins are split.", "The remaining notes are on the crystal's structure and ground state.", "Nearly all the compounds of Fr from which the hull is built are copies of like elements' compounds, so a missing competing phase is likelier than usual.", "The gap of an oxide of Zn, Cd, In or tetravalent Sn in r²SCAN is often half the real one."], "caution": "The crystal's structure or ground state is in some doubt; see the notes after the results.", "values": {"r²SCAN_gap_without_the_coupling_eV": 1.2, "r²SCAN_gap_with_the_coupling_eV": 1.19, "valence_top_at": "Γ", "conduction_bottom_at": "Γ", "valence_spin_splitting_meV": 0, "valence_spin_splitting_coefficient_α_eV_Å": 0, "conduction_spin_splitting_meV": 0, "conduction_spin_splitting_coefficient_α_eV_Å": 0}, "structure": {"cell": {"a": 12.485, "b": 3.85, "c": 8.036, "beta": 125.01}, "sites": [["Fr", "4i", 0.437, 0, 0.6682], ["Cd", "4i", 0.1978, 0, 0.088], ["O", "2a", 0, 0, 0], ["O", "4i", 0.1955, 0, 0.7961]], "relaxed_in": "r²SCAN", "starting_structure": "a guess, made by putting other elements into another crystal's structure, with its cell estimated from like compounds, by learned potentials and a fit to DFT's volumes"}, "ground_state": {"method": "r²SCAN", "program": "dft", "energy_above_hull_meV_per_atom": 2, "magnetic_order": "none"}, "notes_on_the_results": {"notes": ["Without the coupling, the valence edge at Γ has three levels within 263 meV. With it, the second pair of levels there lies 102 meV lower than the first, and the third 279 meV lower. The closest fit to one threefold level has a split-off energy of 82 meV, with the reverse of the coupling's sign in p orbitals. That doesn't count as a value, since unrelated levels can fit an energy so far under their spread by chance.", "Without the coupling, the conduction edge isn't a threefold level that lies clear of the other bands, so it gets no split-off energy.", "The remaining notes are on the crystal's structure and ground state.", "The crystal's relaxation moved far from the starting structure."]}, "run_times": {"this_property": ["r²SCAN+SOC single point with band energies (7 atoms, 60 k-points, with a search for the band edges over many further k-points): 92 s on 16 vCPUs (Intel Xeon)."]}}